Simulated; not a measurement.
{"formula": "YInTeS", "space_group": "R3m", "property": "piezoelectric response", "method": {"name": "r²SCAN+rVV10, from the Berry phases and stresses of strained cells, the Born charges and the vibrations at Γ, at 0 K, with the response to a field in r²SCAN", "program": "dft", "known_error": "In our tests of r²SCAN on three crystals like wurtzite, d₃₃ was 2 to 20% from the measured one, and a soft crystal's coefficients, or those whose electrons' and atoms' parts largely cancel, can be much further off."}, "notes": ["The coefficients are the independent ones of one domain, in Voigt's notation, with x along a and y in the plane of a and b. e is for a held strain, and d for a free crystal. Both change sign in the inverted crystal.", "The values leave out spin–orbit coupling.", "The remaining notes are on the crystal's structure and ground state.", "Without spin–orbit coupling, a narrow gap in r²SCAN+rVV10 of a compound of Sb, Te, Hg or Tl can be too wide as well as too narrow."], "structure": {"cell": {"a": 4.193, "c": 23.434}, "sites": [["Y", "3a", 0, 0, 0], ["In", "3a", 0, 0, 0.1602], ["Te", "3a", 0, 0, 0.5811], ["S", "3a", 0, 0, 0.3842]], "relaxed_in": "r²SCAN+rVV10", "starting_structure": "a calculated one from the Alexandria database"}, "values": {"largest_longitudinal_e_C_per_m2": 0.81, "largest_longitudinal_d_pC_per_N": 14.8, "largest_shear_d_pC_per_N": 27.9, "size_of_hydrostatic_d_pC_per_N": 19.5, "largest_longitudinal_g_mV_m_per_N": 72.5, "largest_thickness_coupling_k2_percent": 6.0, "largest_shear_thickness_coupling_k2_percent": 6.2, "largest_clamped_film_e31f_C_per_m2": 0.86, "largest_harvesting_figure_GPa": 3.3, "e_C_per_m2": {"e15": 0.42, "e22": 0.05, "e31": 1.03, "e33": 0.3}, "d_pC_per_N": {"d15": 27.9, "d22": 0.3, "d31": 13.5, "d33": -7.6}, "elastic_constants_GPa": {"C11": 65.2, "C12": 23.2, "C13": 21.2, "C33": 36.1, "C44": 15.1, "C14": -1.3}}, "ground_state": {"method": "r²SCAN+rVV10", "program": "dft", "energy_above_hull_meV_per_atom": 113, "magnetic_order": "none"}, "notes_on_the_results": {"notes": ["The longitudinal e is largest in size along (x, y, z) = (0.00, 0.79, 0.62), at +0.81 C/m². Of that, −0.49 comes from the electrons with the atoms held, and +1.30 from the atoms' shifts.", "A plate's most nearly longitudinal thickness vibration has a coupling k² of up to 6.0%, with the plate's normal along (x, y, z) = (0.00, 0.72, 0.70). Along it, the static permittivity with the cell held is 22.4, and the stiffness against stretching is 53 GPa. A shear thickness vibration's k² is up to 6.2%, with the normal along (x, y, z) = (0.00, −1.00, 0.02). Its motion is along (x, y, z) = (0.00, −0.01, 1.00), with an e of 0.42 C/m² in size and a stiffness at zero field of 15.1 GPa. The static permittivity along that normal is 20.2.", "In a film that its substrate holds in the plane, the transverse coefficient e₃₁,f, which is the charge on its faces for a stretch in the plane, is up to 0.86 C/m² in size, with the film's normal along c. With that normal, e₃₁,f is +0.86 C/m² for any stretch in the plane. Of the +0.86, +0.14 comes from the electrons with the atoms held, and +0.72 from the atoms' shifts, to which the vibration at 216 cm⁻¹ (70% S and 25% Y, by kinetic energy) gives +0.48. The harvesting figure e₃₁,f²/ε is up to 3.3 GPa, with the normal along (x, y, z) = (0.02, 0.00, 1.00), where the film's relative permittivity is 25.0.", "In size, the largest longitudinal d is 14.8 pC/N, along (x, y, z) = (0.00, 0.85, 0.53). The largest voltage coefficient g of a plate with electrodes on its faces, which is d over the free crystal's permittivity, both along its normal, is 72.5 mV m/N, along (x, y, z) = (0.00, 0.86, 0.50). The largest shear coefficient of any cut is 27.9 pC/N in size, with the field along any direction normal to c, and the shear in a plane that contains the field. The hydrostatic coefficient, which is the polarisation that an equal pressure on all sides gives, is 19.5 pC/N in size. For a field along the polar axis, in whichever sense gives the larger result, the least of the three principal strain coefficients is −7.6 pC/N."]}, "run_times": {"this_property": ["r²SCAN+rVV10 finite-difference Γ-point phonons with their ground state (4 atoms, 196 k-points): 19 s on 16 vCPUs (Intel Xeon).", "r²SCAN DFPT permittivity and Born charges with their ground state (4 atoms, 196 k-points, further k-points of its own for the field's response): 49 s on 4 vCPUs (Intel Xeon).", "r²SCAN+rVV10 single point with Berry-phase polarisation, 5 runs (4 atoms, 8×8×8 k-mesh): 15 to 27 s each on 4 vCPUs (Intel Xeon), summing to 2.0 min.", "Together these used 16 vCPU-minutes."]}}